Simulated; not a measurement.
{"formula": "Sc2Zn6Sn3", "space_group": "P-62m", "property": "orbital make-up of the electronic states", "method": {"name": "r²SCAN, with Löwdin's projections of the states", "program": "our DFT code", "known_error": "In our tests on 61 crystals, our DFT code and VASP agreed within 0.05 eV on a centre and 1 point on a share nine times in ten, but another choice of orbitals often changes a share by 10 to 60% of itself, and typically moves a centre by 0.1 eV, or by 0.3 for an early metal's d and 0.7 for a metal's p."}, "notes": ["Our DFT code projects the states on free atoms' orbitals, made orthogonal by Löwdin's method, and our own script averages over energy, so counts and shares are approximate.", "A shell's centre is the mean energy of the middle 80% of its filled states, over all its element's atoms, and its marks are the means around their 10% and 90% points. Its count includes its share of the bonds, so a formally empty shell has one too.", "In our tests against measurement (in arXiv:1505.05245 and arXiv:2007.11150), r²SCAN put the d states of Zn and Cd 1.6 to 3.2 eV too high.", "Energies are from the Fermi level, and states are counted down to −17 eV. A shell may have gaps between its marks, so its centre is a mean and needn't be a level. Weight in a distant band can pull a mark far out, and the centre too.", "Densities of states are of both spins, and are converged to about 5%, except beside narrow peaks and in dips. Those at the Fermi level are averaged over about 0.1 eV, so beside a steep edge they take in its tail.", "The rest of the states lies in shells that aren't named, such as most elements' outer s, or in no orbital, as between the atoms. Most metals' empty p shells aren't projected on, so their neighbours' counts and shares take in part of that weight.", "The d shell of Sc is wide enough to take in part of the neighbours' states, so its weight in the filled states and at the Fermi level can be too high.", "These states are calculated without spin–orbit coupling, which would split Sn 5p.", "The remaining notes are on the crystal's structure and ground state.", "r²SCAN puts grey tin, the reference for Sn, about 0.1 eV per atom too far below white tin, the metal (against the real difference in Mehl et al., arXiv:2010.07168). So a metal's formation energy can be about 0.1 eV too high for each Sn atom, as our fit to measured intermetallics also finds, with a wide scatter. That changes its energy above the hull only where elemental Sn is a competing phase."], "structure": {"cell": {"a": 7.796, "c": 4.049}, "sites": [["Sc", "2c", "1/3", "2/3", 0], ["Zn", "3f", 0.1862, 0, 0], ["Zn", "3g", 0.7442, 0, 0.5], ["Sn", "3g", 0.4076, 0, 0.5]], "relaxed_in": "r²SCAN", "starting_structure": "a guess, made by putting other elements into a known structure and scaling its cell"}, "values": {"filled_shells": {"Sc 3d": {"electrons_per_atom": 2.0, "centre_eV": -1.82, "lower_mark_eV": -5.8, "upper_mark_eV": -0.3}, "Zn 3d": {"electrons_per_atom": 10.0, "centre_eV": -8.09, "lower_mark_eV": -8.6, "upper_mark_eV": -7.6}, "Sn 5s": {"electrons_per_atom": 1.6, "centre_eV": -8.19, "lower_mark_eV": -10.3, "upper_mark_eV": -3.7}, "Sn 5p": {"electrons_per_atom": 3.8, "centre_eV": -3.3, "lower_mark_eV": -7.0, "upper_mark_eV": -1.0}}, "states_at_the_fermi_level_per_eV_per_atom": 0.22, "mean_states_per_eV_per_atom_in_ranges_from_the_fermi_level": {"−1.5 to 0 eV": 0.34, "−0.3 to 0 eV": 0.22, "0 to 0.3 eV": 0.25, "0 to 1.5 eV": 0.62}, "shares_at_the_fermi_level_percent": {"Sc 3d": 46, "Sn 5p": 20, "Sn 5s": 1, "Zn 3d": 1, "the rest": 31}, "states_at_the_fermi_level_per_eV_per_atom_of_its_element": {"Sc 3d": 0.56, "Zn 3d": 0.005, "Sn 5s": 0.012, "Sn 5p": 0.16}}, "ground_state": {"method": "r²SCAN", "program": "our DFT code", "energy_above_hull_meV_per_atom": 145, "magnetic_order": "none"}, "notes_on_the_results": {"notes": ["Within 1.5 eV of the Fermi level the density of states, per eV and atom and averaged over about 0.1 eV, is highest (0.99) at the upper end of that range. Within 1.5 eV of the Fermi level it is lowest (0.21) at −0.35 eV."]}, "run_times": {"this_property": ["Our DFT code, r²SCAN single point with density of states (11 atoms, 324 k-points, 1,600-point k-mesh for the density of states): 32 s on 16 vCPUs (AMD EPYC)."]}}